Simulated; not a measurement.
{"formula": "La2Zn5Si", "space_group": "Cmcm", "property": "optical response and colour of a metal", "method": {"name": "r²SCAN", "program": "dft", "known_error": "In our tests on 21 metals, its reflectance near 633 nm missed the measured one by 4 percentage points in the median, but by 19 to 28 in copper, TiN and AuAl₂, and in an earlier test by 38 in VN."}, "notes": ["The spectrum is that of independent particles, without local fields or spin–orbit coupling. The free electrons' damping isn't calculated, but taken as 0.1 eV. The transitions between bands are smeared by 0.1 eV, and their lifetimes, which would smooth peaks and dips, are left out.", "A reflectance is a flat surface's at normal incidence, and the colour is that of its mirror reflection in daylight. They and ε are means over polarisations. The film is free-standing and has that mean ε, and the sunlight is AM1.5G. The sphere is far smaller than the wavelength, and a value for a range is a mean over photon energy.", "r²SCAN misplaces the f levels of La, so the transitions from or to them are unreliable.", "The lowest plasmon is taken as the first energy at which ε₁ rises through zero with an ε₂ under 2, or under 5 if that zero is sharp. The strongest peak of energy loss can lie far higher. Over 8 eV ε₁ often grazes zero, so the plasmon can be many eV wide, and another zero could have counted. Its energy hasn't been tested against measurement."], "values": {"unscreened_plasma_energy_of_free_electrons_eV": 2.82, "least_unscreened_plasma_energy_over_polarisations_eV": 2.28, "polarisation_of_plasmon_and_onset": "along a", "lowest_plasmon_eV": 13.1, "interband_onset_eV": null, "reflectance_percent": {"450 nm": 56, "550 nm": 55, "633 nm": 55, "650 nm": 55}, "permittivity_at_633_nm": {"ε1": -0.14, "ε2": 23}, "interband_ε2": {"0.5 eV": 74, "0.75 eV": 40, "1 eV": 29, "1.25 eV": 26, "1.5 eV": 25, "2 eV": 23, "3 eV": 14, "5 eV": 8.4}, "plasmonic_quality_−ε1/ε2_at_633_nm": 0.01, "colour_CIELAB": {"L*": 79, "a*": 0, "b*": 0, "C*": 1}, "sunlight_absorbed_by_an_opaque_piece_percent": 43, "daylight_through_a_10_nm_film_percent": 21, "width_of_hyperbolic_range_eV": 0.0, "absorption_of_a_small_sphere_in_water_um2_per_um3": {"400 to 700 nm": 14, "700 to 1350 nm": 5.4}, "mean_interband_ε2_from_800_to_2500_nm": 34}, "structure": {"cell": {"a": 4.499, "b": 16.234, "c": 8.849}, "sites": [["La", "4a", 0, 0, 0], ["La", "4c", 0, 0.2071, 0.25], ["Zn", "4c", 0, 0.4074, 0.25], ["Zn", "8f", 0, 0.1843, 0.6075], ["Zn", "8f", 0, 0.3497, 0.5201], ["Si", "4c", 0, 0.5597, 0.25]], "relaxed_in": "r²SCAN", "starting_structure": "a calculated one from the Alexandria database"}, "ground_state": {"method": "r²SCAN", "program": "dft", "energy_above_hull_meV_per_atom": 3, "magnetic_order": "none"}, "notes_on_the_results": {"notes": ["The free electrons' plasma energy is 2.82 eV (3.2 along a, 2.3 along b and 2.8 along c). The plasmon is given for light polarised along a, where the crystal conducts best. That polarisation's ε₁ first rises through zero at 1.09 eV, but with an ε₂ of 20 that is too damped to count as a plasmon. The lowest zero that is sharp, or has little loss, is the plasmon at 13.10 eV.", "For light polarised along a, the ε₂ of the transitions between bands is already over 1 at 0.3 eV, the lowest energy that is looked at, so no onset is given. A clear window, in which it stays under 1 just above the plasmon, is looked for only where the plasmon lies under 5 eV.", "At 633 nm, by axis, ε is 4.7 + 21i along a, −8.6 + 33i along b and 3.5 + 16i along c. Depending on the polarisation, it reflects 51% along a, 66% along b and 46% along c, a contrast of 20 points.", "The absorption of a small sphere of it in water has no strong, clear peak between 0.5 and 5 eV, but rises to 63 μm² per μm³ by 5 eV. The sphere's plasmon needs ε₁ near −3.5 and a small ε₂.", "From 1.83 eV to 2.56 eV, ε₁ is negative for one polarisation and positive for another, and that is the widest of several such stretches. But to count as hyperbolic it has to be larger in size than ε₂ in both, and no such range is 0.05 eV wide. Within that stretch it comes nearest at 2.12 eV, where ε is 2.0 + 20i along a, −9.9 + 24i along b and 6.3 + 18i along c."]}, "run_times": {"this_property": ["r²SCAN single point with independent-particle optics (16 atoms, 192 k-points, 96-point k-mesh for the optics, 229 bands, k·p interpolation between the k-points): 3.8 min on 4 vCPUs (AMD EPYC)."]}}